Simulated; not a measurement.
{"material": "amorphous Sb₃₈Ge₂₉Se₃₃", "nominal_atomic_percent": {"Ge": 29.0, "Sb": 38.0, "Se": 33.0}, "how_its_cells_were_made": "A learned potential (a NEP) cooled 6 melts of about 100 atoms (starting temperature 1200 K) at 0.7 K/ps, under 0.3 GPa, and another, PET-MAD, annealed them. VASP, in r²SCAN+rVV10 without spin, then relaxed each glass's atoms and volume at 0 K. The melts were cooled under a load, which was chosen to bring six trial glasses near their measured densities. So fast a quench leaves more disorder than a real glass has, and the composition may really crystallise or unmix.", "cell": "Number 1 of 6. One cell's values scatter about the glass's.", "atoms_in_the_cell": {"Ge": 29, "Sb": 38, "Se": 33}, "structure": {"method": "A learned potential's quench, last relaxed in r²SCAN+rVV10 by our DFT code.", "cubic_cell_side_angstrom": 14.296, "positions_angstrom": {"Ge": [[2.81, 10.52, 9.0], [5.99, 2.69, 10.41], [1.72, 9.54, 1.26], [7.44, 7.65, 4.98], [10.9, 1.42, 12.85], [8.06, 10.02, 4.76], [0.92, 7.87, 13.86], [5.79, 6.47, 6.41], [10.15, 12.18, 10.57], [0.29, 7.01, 9.9], [11.95, 4.23, 8.01], [7.61, 6.67, 2.73], [3.57, 2.36, 2.52], [13.29, 14.22, 9.87], [12.72, 2.08, 0.15], [2.32, 13.12, 2.46], [1.24, 13.22, 10.02], [8.02, 13.19, 9.79], [8.38, 13.1, 7.32], [0.92, 13.06, 6.38], [14.23, 3.35, 8.59], [10.41, 0.38, 2.45], [11.48, 8.95, 12.58], [7.27, 4.54, 7.06], [7.94, 9.83, 1.01], [10.7, 12.31, 6.99], [12.87, 5.25, 5.84], [2.57, 11.46, 12.68], [1.87, 8.79, 10.65]], "Sb": [[1.92, 5.11, 9.02], [9.75, 8.06, 1.95], [14.03, 8.59, 4.12], [9.63, 6.97, 6.43], [5.16, 13.88, 5.23], [5.57, 6.84, 0.95], [4.46, 13.28, 0.81], [8.96, 4.11, 14.2], [0.15, 11.71, 1.79], [3.36, 5.15, 11.67], [1.13, 1.85, 14.11], [1.56, 4.68, 0.18], [9.6, 3.35, 11.47], [9.54, 7.16, 13.56], [9.54, 11.69, 14.25], [12.47, 0.05, 7.28], [11.1, 5.62, 10.22], [3.43, 3.78, 6.81], [8.66, 1.26, 6.11], [10.82, 10.75, 4.69], [10.5, 1.88, 8.28], [5.07, 7.75, 8.64], [6.22, 10.52, 2.92], [7.39, 9.47, 8.83], [12.01, 13.38, 12.05], [6.62, 11.2, 6.63], [4.19, 13.97, 11.54], [6.93, 8.42, 13.3], [7.05, 0.58, 11.67], [8.85, 1.07, 0.28], [0.97, 2.23, 6.31], [6.54, 13.35, 2.76], [4.46, 12.78, 8.9], [0.55, 6.99, 6.46], [13.8, 5.52, 2.09], [9.42, 4.34, 5.3], [6.25, 5.27, 11.1], [6.06, 4.37, 13.84]], "Se": [[4.77, 2.16, 4.56], [10.87, 0.99, 4.7], [2.21, 8.41, 3.33], [6.49, 2.42, 8.07], [3.78, 10.37, 0.33], [11.48, 6.27, 4.17], [8.35, 5.97, 8.7], [3.46, 9.17, 7.14], [9.38, 10.29, 11.87], [2.35, 0.12, 8.12], [13.11, 7.86, 8.23], [12.66, 0.24, 1.72], [3.03, 12.48, 4.77], [3.72, 5.83, 5.28], [11.75, 10.42, 0.31], [13.43, 5.75, 11.56], [1.46, 1.17, 2.61], [4.58, 1.63, 0.55], [6.45, 11.36, 10.44], [13.93, 11.09, 4.85], [1.02, 12.95, 13.89], [3.62, 7.79, 11.94], [3.07, 4.65, 2.33], [0.52, 9.93, 12.26], [11.85, 4.01, 1.25], [13.06, 7.63, 0.76], [13.65, 3.35, 4.62], [3.64, 2.14, 10.73], [7.87, 4.35, 3.22], [13.89, 2.14, 10.63], [11.18, 10.86, 8.84], [9.73, 12.35, 2.84], [0.65, 11.36, 8.38]]}}, "density": {"method": "The volume that VASP's r²SCAN+rVV10 gave after the learned potential's quench.", "known_error": "It was about 4% under the measured density in 32 chalcogenide glasses and films.", "g_per_cm3": 5.31}, "thermal_conductivity": {"method": "Calculated by the harmonic theory of Allen and Feldman, in r²SCAN+rVV10 without spin, by our plane-wave PAW DFT code. That relaxed the cell's atoms again at its volume, to 0.003 eV/Å, and found its force constants by perturbation theory, at 300 eV and Γ. They were interpolated to 4×4×4 wavevectors. The long-ranged forces of the Born charges are left out in this cell, where the filled and empty levels at that k-point, which may be a defect's, lie within 0.5 eV, and the levels there are smeared by 0.05 eV. A mode's diffusivity sums its couplings to the others by the heat flux, and we gave that sum's delta function a Gaussian's standard deviation of 0.37 meV, which is four spacings of the lower half of the modes. The modes have Bose–Einstein statistics, and the structure is frozen at every temperature. Anharmonicity, the long free paths of sound waves, any electrons' heat and a film's interfaces are left out.", "known_error": "It usually reads low, and it failed its check on changes. For about 35 chalcogenide glasses and films at room temperature, it gave a median of about 0.75 of the measured value, and 0.6 to 1.15 for eight in ten. Most bulk selenides read about 0.7, as did Ge₂Sb₂Te₅, the best-measured film, while one laboratory's films and two Te-rich glasses mostly read high. It followed the changes among bulk Ge–Ga–Se glasses, but among like tellurides it did worse than assuming none. Other temperatures are unchecked, and many such glasses soften or crystallise below 600 K.", "at_300_k_w_per_m_k": 0.161, "along_x_y_and_z_at_300_k_w_per_m_k": [0.151, 0.175, 0.157], "by_temperature_w_per_m_k": {"100 K": 0.149, "150 K": 0.156, "200 K": 0.159, "250 K": 0.16, "300 K": 0.161, "400 K": 0.162, "500 K": 0.162, "600 K": 0.162}}, "run_times": ["r²SCAN+rVV10 relaxation, perturbation theory and Allen–Feldman sums in our DFT code (100 atoms): 1,007 s on 16 vCPUs (AMD EPYC)."]}